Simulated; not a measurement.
{"formula": "Rb2La2PuO6", "space_group": "C2/m", "property": "relaxed structure and formation energy", "method": {"name": "r²SCAN", "program": "dft", "known_error": "On compounds of Pa to Cm in our tests, with or without rVV10, it missed over 50 measured formation enthalpies by 0.07 to 0.08 eV per atom and 147 volumes by 2.2% on average."}, "notes": ["A learned potential took the relaxation's first steps, and DFT finished it. No distortion of lower symmetry was looked for, except any that an order of spins or orbitals brings, so the crystal may be unstable against one.", "The values with spin–orbit coupling rest on a further run, with no atom moved and the spins started along c. All the others leave it out. With Pa to Cm we haven't tested the coupling's effect on the formation energy against measurement, and it can differ much between functionals and between programs.", "The hull is built from a list of measured and predicted phases of these elements, in the same method. Most of those were relaxed by a learned potential and then loosely by DFT, which in a few left the potential's cell as it was.", "In our tests the cohesive energies of Th to Cm missed by up to 1 eV per atom.", "The density takes Pu's mass number as 244.", "A label such as O1 counts that element's sites, in the structure's order.", "The formation energy is relative to bcc Rb, double hcp La, distorted δ-Pu (not its usual form, antiferromagnetic in r²SCAN, unlike the real metal) and O₂ molecules.", "Our list of phases has no other structure of this formula, so none was compared.", "A partly filled 5f shell has several states in r²SCAN, and a calculation can end in one that is up to 0.1 eV per atom above the lowest, with another gap and another ranking of the magnetic orders.", "The moments on plutonium are the spins alone, without the orbital moment, which opposes the spin and is usually as large or larger. The real moments on plutonium, and their order, may be quite different, or they may vanish.", "Plutonium has no stable isotope, so this crystal is radioactive.", "With spin–orbit coupling a gap in r²SCAN is usually too narrow, so it needn't be nearer the real one than the gap without.", "r²SCAN can choose the wrong magnetic order, or give one to a crystal that really has none."], "caution": "Some of these results are doubtful; see the notes after them.", "values": {"formation_energy_eV_per_atom": -2.986, "energy_above_hull_meV_per_atom": 47, "cohesive_energy_eV_per_atom": 5.68, "band_gap_eV": 1.35, "gap_is_direct": true, "least_direct_gap_eV": 1.35, "density_g_per_cm3": 5.7, "volume_Å3_per_atom": 20.88, "magnetic_order": "ferromagnetic", "kind_of_order_is_decided_in_this_method": false, "net_moment_μB_per_formula_unit": 4.0, "formation_energy_with_spin_orbit_eV_per_atom": -2.997, "band_gap_with_spin_orbit_eV": 1.11, "dimensions_of_bonding": 3, "is_polar": false, "nearest_neighbours_Å": {"Pu–O": 2.2, "La–O": 2.39, "Rb–O": 2.97}, "neighbours": {"Rb": "6 O (2 at 2.97, 2 at 2.98 and 2 at 3.13 Å)", "La": "6 O (2 at 2.39, 2 at 2.47 and 2 at 2.49 Å) [LaO₆ octahedron, angles 74 to 104°]", "Pu": "6 O (2 at 2.20 and 4 at 2.30 Å) [PuO₆ octahedron, angles 79 to 101°]", "O1": "1 Pu at 2.20 Å, 2 La at 2.49 Å and 2 Rb at 2.98 Å", "O2": "1 Pu at 2.30 Å, 2 La at 2.39 and 2.47 Å and 2 Rb at 2.97 and 3.13 Å"}, "shortest_distances_of_other_pairs_Å": {"La–La": 3.63, "Rb–Rb": 3.64, "La–Pu": 3.65, "Rb–Pu": 3.9, "Rb–La": 3.91}, "lowest_mixture_of_other_formulas": [{"formula": "RbLaO2", "space_group": "R-3m", "share_of_atoms": 0.727, "formation_energy_eV_per_atom": -2.827, "structure_is_from": "the Materials Project"}, {"formula": "PuO2", "space_group": "Fm-3m", "share_of_atoms": 0.273, "formation_energy_eV_per_atom": -3.581, "structure_is_from": "the Materials Project"}], "energy_above_that_mixture_meV_per_atom": 47}, "structure": {"cell": {"a": 6.363, "b": 10.934, "c": 6.907, "beta": 107.05}, "sites": [["Rb", "4g", 0, 0.1664, 0], ["La", "4h", 0, 0.3339, 0.5], ["Pu", "2c", 0, 0, 0.5], ["O", "4i", 0.2444, 0, 0.3317], ["O", "8j", 0.2061, 0.1619, 0.6666]], "relaxed_in": "r²SCAN", "before_relaxation": {"source": "a calculated one from the Alexandria database", "space_group": "C2/m", "cell": {"a": 6.371, "b": 10.942, "c": 6.978, "beta": 106.58}, "sites": [["Rb", "4g", 0, 0.1649, 0], ["La", "4h", 0, 0.3344, 0.5], ["Pu", "2c", 0, 0, 0.5], ["O", "4i", 0.2468, 0, 0.3324], ["O", "8j", 0.2045, 0.1604, 0.6648]]}}, "notes_on_the_results": {"notes": ["The lowest orders that were compared lie within 1 meV per magnetic atom of each other, so in this method the crystal would order only below about 10 K, if at all, unless other pairs of spins couple more strongly.", "Through its 6 O, La shares edges with 3 La and 3 Pu. Through its 6 O, Pu shares edges with 6 La. That count leaves out Rb.", "The magnetic order is undecided, since the lowest states are too close to rank with confidence.", "The band gap is direct, at the zone-boundary point k = (0, 1, 0). Both edges of the gap belong to the majority spin. r²SCAN puts the filled 5f levels of plutonium too high and the empty ones too low, so the real gap may be much wider than r²SCAN's, as it was by 1.5 to 2 eV in our tests of three dioxides. Here k is in the reciprocal axes of the conventional cell."]}, "run_times": {"relaxation_and_ground_state": ["The learned potential PET-OMat, first guess at the structure, which DFT may not use (11 atoms): 8 s on 4 vCPUs (Intel Xeon).", "r²SCAN single point, 6 runs (spin-polarised): from 35 s (11 atoms, 48 k-points, light settings) to 91 s (22 atoms, 24 k-points, light settings) on 4 vCPUs (Intel Xeon), summing to 5.2 min.", "r²SCAN single point, 7 runs (spin-polarised): from 23 s (22 atoms, 24 k-points, light settings) to 71 s (11 atoms, 192 k-points) on 16 vCPUs (Intel Xeon), summing to 5.0 min.", "r²SCAN relaxation (11 atoms, 45 k-points, spin-polarised, 9 steps): 87 s on 16 vCPUs (Intel Xeon).", "r²SCAN single point with band energies, 2 runs (11 atoms, 192 k-points, spin-polarised): 38 s (bands at 19 k-points) and 97 s (bands at 97 k-points) on 16 vCPUs (Intel Xeon).", "r²SCAN single point with band energies (11 atoms, 24 k-points, bands at 11 k-points, spin-polarised): 58 s on 4 vCPUs (Intel Xeon).", "r²SCAN+SOC single point with band energies, 2 runs (11 atoms, 24 k-points): 49 s (bands at 11 k-points) and 2.7 min (with a search for the band edges over many further k-points) on 16 vCPUs (Intel Xeon).", "Together these used 3.7 vCPU-hours."]}}